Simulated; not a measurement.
{"formula": "Al8SbAs7", "space_group": "F-43m", "property": "point defect", "of": {"defect": "O on As's site", "site": ["As", "24g", 0.5004, 0.25, 0.25]}, "method": {"name": "r²SCAN supercell at one k-point, searched from several starting structures in PBEsol, corrected for its size, and set against HSE06's band edges, with the energies of the states that are stable or nearly so from a larger supercell of 128 atoms", "program": "VASP 6.6.1, with our DFT code for the band edges and the permittivity, and pydefect 0.10.1 for the correction", "known_error": "Twenty donors' levels were 0.15 eV from measured ones on average, but the seven deeper than 0.1 eV were 0.4 off and the worst 1.4; formation energies were 0.5 eV off for Schottky and Frenkel pairs, nearly all in halides, and a like calculation of neutral oxygen vacancies was 0.8 eV off; those tests had no larger supercell."}, "notes": ["O₂ is taken as no richer than at 1000 K and 1 bar, and all else is at 0 K.", "Only the nearest neighbours are listed, so longer bonds may be left out. An element's sites are numbered in the order in which the structure lists them.", "The remaining notes are on the crystal's structure and ground state.", "The gap in r²SCAN is typically 20 to 30% too narrow, by our tests.", "With spin–orbit coupling a gap in r²SCAN is usually too narrow, so it needn't be nearer the real one than the gap without."], "caution": "Some of these results are doubtful; see the notes after them.", "structure": {"cell": {"a": 11.485}, "sites": [["Al", "16e", 0.13, 0.13, 0.13], ["Al", "16e", 0.6246, 0.6246, 0.6246], ["Sb", "4a", 0, 0, 0], ["As", "4b", 0.5, 0.5, 0.5], ["As", "24g", 0.5004, 0.25, 0.25]], "relaxed_in": "r²SCAN", "starting_structure": "an ordered model of a disordered alloy, made by putting other elements into a structure from the Materials Project or the Crystallography Open Database and relaxing it with the learned potential PET-OMat"}, "values": {"host_band_gap_eV": 1.65, "stable_charges": [1, -1], "further_charges_may_be_stable": true, "transition_levels": [{"charges": "+1/-1", "above_valence_band_eV": 0.91, "below_conduction_band_eV": 0.74}], "formation_energy_with_fermi_level_at_valence_band_top_eV": {"+1": 1.99, "0": 2.91, "-1": 3.82}, "formation_energy_with_fermi_level_in_mid_gap_eV": 2.82, "growth_for_these_energies": {"favours_the_defect": "most", "chemical_potentials_from_elements_at_0_K_eV": {"O": -5.51, "As": -1.25}, "in_equilibrium_with": ["the phases into which the crystal would decompose, in its place", "elemental Al", "solid AlSb from the Materials Project", "solid Al₂O₃ from the Materials Project"]}, "capture_of_a_carrier": {"charge_before": -1, "captures": "hole", "zero_phonon_line_eV": 0.9, "relaxation_energy_eV": 0.69, "mean_phonon_energy_meV": null, "huang_rhys_factor": null, "classical_barrier_to_nonradiative_capture_eV": null, "emission_peak_if_radiative_eV": null, "emission_width_at_300_K_eV": null}}, "ground_state": {"method": "r²SCAN", "program": "our DFT code", "energy_above_hull_meV_per_atom": 20, "magnetic_order": "none"}, "notes_on_the_results": {"notes": ["Charges from +1 to −1 were calculated, in a supercell of 64 atoms whose images lie 11.5 Å apart. There, at one mean-value k-point, away from Γ, VASP relaxed 17 defect structures with PBEsol, and then, with r²SCAN, the best at each charge that the defect held. A relaxation stops, often at its first step in the second functional, once it is predicted to gain under 4 meV more in the first or 8 meV in the second, and that gain is counted. One that runs out of steps may have up to 50 meV left. The size correction (after Kumagai and Oba) uses a static permittivity of 10.5. Each of two sites of As had its own search through the charges. The numbers here are for the site As2, on which the defect costs least in r²SCAN, to within 0.05 eV, at a charge of 0.", "Aligned by the mean electrostatic potential, HSE06's valence-band top lies 0.23 eV below r²SCAN's, and its conduction-band bottom 0.05 eV above r²SCAN's, whose gap is 1.37 eV with the supercell's settings. These values leave out spin–orbit coupling, which narrows the ground state's gap by 0.12 eV. Unless it is said below, a deep level stays put while those edges move, so its depth changes by that edge's shift.", "With r²SCAN, VASP also relaxed the states that are stable or nearly so in a larger supercell, of 128 atoms whose images lie 16.2 Å apart, and corrected them likewise. That changed their energies by +0.03 eV at +1, −0.01 eV at 0 and −0.15 eV at −1. The results include those changes, while the structures, the relaxation that follows a capture and any other state's energy are the first cell's. Counting from the valence-band top, the first cell alone gave (+1/0) at 0.97 eV; (0/−1) at 1.04 eV.", "The level (+1/−1) takes more than one electron at once, but there the charge 0 lies 0.01 eV higher, so near that a negative U isn't shown.", "At a charge of +1, it has 3 Al at 1.81 to 2.63 Å, where As had 4 Al at 2.46 to 2.49 Å, and lies 0.6 Å off the site. At a charge of −1, it has 2 Al at 1.76 Å, where As had 4 Al at 2.46 to 2.49 Å, and lies 1.0 Å off the site.", "These energies put the crystal 20 meV per atom above its competing phases of other formulas, which is within the functional's error, so it is taken as level with them, which narrows the chemical potentials' range or fixes them.", "At a charge of −1 the defect can capture a hole from the valence-band top, which frees 0.90 eV. The atoms then rearrange, by 9.9 amu^½ Å in mass-weighted distance, and give 0.69 eV to phonons, so the emission peaks at 0.22 eV. Of that relaxation, 0.03 eV is the correction for the cell's size, mostly for the ions' polarisation beyond it. The motion and its forces are only those within the cell. An atom moves by 1.5 Å or more, so that distance is too long if a like site lies nearer. By the forces that set off that motion, the phonons' mean energy is 11 meV, and so the Huang–Rhys factor is 62. That makes the band 0.21 eV wide at half its height in the cold, and 0.45 eV at 300 K. The two states' parabolas cross 0.02 eV up, which is the classical barrier to capture without light. Any error in HSE06's gap passes into these energies. This capture is at the level (0/−1), 0.90 eV above the valence-band top and 0.75 eV below the conduction-band bottom. That isn't among the levels above, since the state at a charge of 0 misses being stable by 0.01 eV where it comes nearest. In that state, with one unpaired electron and 40% of the atoms' spin on one Al, it has 3 Al at 1.89 to 1.94 Å, where As had 4 Al at 2.46 to 2.49 Å, and lies 0.8 Å off the site. One pair of parabolas doesn't describe so long a move, so the phonons' energy, the Huang–Rhys factor and the barrier can't be trusted. By these energies so much of what the capture frees goes to phonons that it would hardly give light, so its peak and width are only for information. In our tests in GaN, this method's emission peaks were 0.15 to 0.9 eV too low.", "Not every starting structure settled in the search for a distortion that traps an electron at a charge of +1, so a lower state at a charge of 0 may have been missed.", "The levels on the other site are only for information, and are from r²SCAN's energies in the first supercell, counted from HSE06's valence-band top. On As1 it costs 0.52 eV more in mid-gap, and has (+1/0) at 0.46 eV; (0/−1) at 1.49 eV."]}, "run_times": {"this_property": ["Our DFT code, r²SCAN single point (16 atoms, 3×3×3 k-mesh): 7 s on 4 vCPUs (AMD EPYC).", "Our DFT code, HSE06 single point (16 atoms, 4×4×4 k-mesh): 30 s on 16 vCPUs (AMD EPYC).", "Our DFT code, r²SCAN single point with band energies (16 atoms, 4×4×4 k-mesh, bands at 4 k-points): 11 s on 4 vCPUs (AMD EPYC).", "Our DFT code, r²SCAN DFPT Γ-point phonons, permittivity and Born charges with their ground state (16 atoms, 4×4×4 k-mesh, 4×4×4 k-mesh for the density and further k-points of its own for the field's response): 36 s on 16 vCPUs (AMD EPYC).", "pydefect, finite-size charge corrections, 18 runs: 2 to 3 s each on 4 vCPUs, summing to 41 s.", "Its runs, timed or not, include those on the perfect crystal, and any on an element, but not those behind its hull of competing phases."]}}